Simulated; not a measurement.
{"formula": "MnNiSb", "space_group": "F-43m", "property": "the paramagnet's gap, local moments and mass enhancement, from its d electrons' repulsion", "method": {"name": "DFT+DMFT, starting from the crystal as relaxed in r²SCAN", "program": "w2dynamics 1.1.5; Quantum ESPRESSO 7.5; TRIQS 4.0.2", "settings": {"double_counting": "fixed", "kelvin": 600, "anion_u": true}, "run_in": "r²SCAN+DMFT at 600 K with a fixed double counting", "by_quantity": ["band gap: r²SCAN+DMFT at 600 K with a fixed double counting, paramagnetic"], "in_general": "Dynamical mean-field theory solves open d shells' density–density repulsion by quantum Monte Carlo, without magnetic order, spin–orbit coupling or correlations between atoms. It starts from DFT, with a fixed U lowering anions' p levels. U is from linear response (±0.5 eV), and J 70% of the atom's. Gaps are mostly within 1 eV of measurement (Fe₂O₃'s is nearly doubled), γ within about threefold. Some Mott insulators stay metallic. Its bands are r²SCAN's, or PBEsol's if that loop fails, lets a d count run away or loses a high spin. In our tests its gaps on r²SCAN's and PBEsol's bands differed by up to about 0.8 eV, either way. On r²SCAN's its γ was lower in 9 of 10 metals, typically by 15%, and so further below measurement in 8. On r²SCAN's bands over a third of the high-spin oxides of Mn, Fe and Co didn't settle, and so got no values. On PBEsol's, the fluoride MnF₂'s gap is 2 to 4 eV too narrow. Quantum ESPRESSO gives the bands and U. TRIQS gives the orbitals and lattice sums, and w2dynamics the Monte Carlo, which TRIQS repeats. Our own scripts run the loop, fit the self-energy, and derive gaps, masses and γ.", "caveats": ["Hund's coupling, the double counting and the use of a U on anions were chosen here to suit measured gaps, masses and heat capacities, perhaps including this crystal's."]}, "values": {"paramagnet's_state_by_DMFT_(insulator_semimetal_bad_metal_damped_metal_or_Fermi_liquid)": "bad metal", "paramagnet's_gap_by_DMFT_in_eV": 0, "magnetic_ions'_share_of_the_states_at_the_poorer_edge_of_the_gap_by_DMFT_taken_as_0_if_there_is_no_gap_or_a_wide_band_sets_it_in_%": 0, "mass_enhancement_by_DMFT": null, "electronic_heat_capacity_coefficient_γ_by_DMFT_per_formula_unit_in_mJ/(mol_K²)": null, "paramagnet's_largest_lasting_local_moment_along_one_axis_by_DMFT_in_μB": 3.7, "largest_instantaneous_local_moment_along_one_axis_by_DMFT_in_μB": 3.85}, "structure": {"cell": {"a": 5.89}, "sites": [["Mn", "4a", 0, 0, 0], ["Ni", "4c", 0.25, 0.25, 0.25], ["Sb", "4b", 0.5, 0.5, 0.5]], "relaxed_in": "r²SCAN", "starting_structure": "a measured one from the Crystallography Open Database"}, "notes_on_the_results": {"notes": ["DFT+DMFT of the paramagnet at 600 K, by w2dynamics and TRIQS on Quantum ESPRESSO's r²SCAN bands without spin (with a GGA's pseudopotentials). The p levels are lowered by a fixed U, from linear response in other compounds: 2 eV on Sb. The d shells have U from linear response in PBEsol and J at 70% of the free atom's: 5.6 and 0.76 eV for Mn; 8.3 and 0.93 eV for Ni. The double counting is fixed at the bands' own d counts, which holds the shells near those, in place of the density's feedback.", "The paramagnet has no gap. Within a few kT of the Fermi level it has 0.56 states per eV per atom, against 2.54 in the bands. Those states are 42% Mn d and 27% Ni d. It is a bad metal: at 600 K, electrons in all of Mn's d orbitals scatter off their moments too strongly to form quasiparticles, so no mass is given. The other states may still conduct well.", "Mn's d shell holds 5.81 electrons with its share of the bonds (6.00 in the bands), and that number fluctuates by ±0.70. Electrons in each orbital, lowest level first: t₂g 1.19 × 3; eg 1.12 × 2.", "Mn's moment is 3.85 μB at any instant, as a root mean square along one axis, and 3.72 μB of that lasts rather than being screened. Independent electrons with these occupations would have 1.56 μB at any instant. Its d states peak at about −1.6 and +0.8 eV from the Fermi level.", "Ni's d shell holds 9.03 electrons with its share of the bonds (8.95 in the bands), and that number fluctuates by ±0.63. Electrons in each orbital: t₂ 1.74 × 3; e 1.91 × 2.", "Ni's moment is 0.97 μB at any instant, as a root mean square along one axis, and 0.04 μB of that lasts rather than being screened. Independent electrons with these occupations would have 0.93 μB at any instant. Its d states peak at about −1.4 eV from the Fermi level. Peaks that lie over 1 eV away are rough, and may merge. A broad band may give none, though it holds many states. A lasting moment is the square root of the spin's correlation over an imaginary time of ħ/2kT. In a Fermi liquid it shrinks on cooling, and under about 0.15 μB it can't be told from zero."]}, "run_times": {"this_calculation": ["Quantum ESPRESSO, DFPT@PBEsol linear-response Hubbard U with its ground state (3 atoms, 2 perturbed atoms, coarse k- and q-meshes): 75 s on 16 vCPUs (AMD EPYC)."]}}